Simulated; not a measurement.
{"formula": "Sc2ZrPd3", "space_group": "P4/mmm", "property": "magnetic ground state among collinear orders", "method": {"name": "r²SCAN", "program": "dft", "known_error": "On metals with no moment on V to Ni or in an f shell in our tests, it told rightly whether a magnet has a net moment or is an antiferromagnet in 4 of 7, gave moments to 7 of 18 that have no magnetic order, and made weak magnets' moments several times too large. Its competing phases and elements may have used any of our builds. Put on one zero, their energies agreed within 0.13 meV per atom in nine of ten, but about one magnetic run in fifty ended in another state."}, "notes": ["The moments are spins alone, and a site's is that within a sphere whose radius is about 0.4 of its atom's shortest bond."], "caution": "Some of these results are doubtful; see the notes after them.", "structure": {"cell": {"a": 3.255, "c": 10.229}, "sites": [["Sc", "2g", 0, 0, 0.3368], ["Zr", "1a", 0, 0, 0], ["Pd", "1d", 0.5, 0.5, 0.5], ["Pd", "2h", 0.5, 0.5, 0.1804]], "relaxed_in": "r²SCAN", "starting_structure": "a calculated one from the Alexandria database"}, "values": {"magnetic_order": "antiferromagnetic", "kind_of_order_is_decided_in_this_method": false, "net_moment_μB_per_formula_unit": 0.0, "site_moments_μB": {"Zr": [0.37, -0.37]}, "list_of_orders": [{"order": "spins opposed in none of the Zr–Zr pairs at 3.25 Å and half at 10.23 Å", "energy_meV_per_magnetic_atom": -1.0}, {"order": "the ground state's order (spins opposed in none of the Zr–Zr pairs at 3.25 Å and all at 10.23 Å)", "energy_meV_per_magnetic_atom": -0.4}, {"order": "parallel spins", "energy_meV_per_magnetic_atom": 0}, {"order": "spins opposed in 1/4 of the Zr–Zr pairs at 3.25 Å and none at 10.23 Å", "energy_meV_per_magnetic_atom": 9.2}]}, "ground_state": {"method": "r²SCAN", "program": "dft", "energy_above_hull_meV_per_atom": 36}, "notes_on_the_results": {"notes": ["By their coarse meshes of k-points, the list's energies can be several meV off.", "The magnetic order is undecided, since the lowest states are too close to rank with confidence. One of them has a net moment of 0.6 μB per formula unit, and the values are for another. Spins are parallel out to 9.76 Å, and opposed in all of the Zr–Zr pairs at 10.23 Å and in none at 10.29 Å. The spins form alternating (001) layers, 10.2 Å apart. DFT often gives a metal weak moments that the real one lacks, so this one's may not be real.", "This is the lowest state found from nine collinear starts. The list's distances and energies, per Zr, are from rougher runs with fewer k-points, on the structure relaxed from parallel spins. With the full k-points, and relaxed only where that promised a gain, this state lies 0.8 meV per Zr below parallel spins. Relaxing this order promised next to no gain, so its structure is the one to which the parallel start relaxed. The order that is lowest in the list ends 0.1 meV per Zr above this one. The list leaves out the state without moments, which lies at +19.2."]}}